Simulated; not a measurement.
{"formula": "SrNi(CN)4·5H2O", "space_group": "C2/m", "property": "Bader charges", "method": {"name": "r²SCAN+rVV10, with Bader's analysis of the density", "program": "our DFT code", "known_error": "In our tests on over 100 crystals, our DFT code's and VASP's mean charges of an element differed by 0.01 e in the median, and by about 0.3 e at most, in perchlorates, where our DFT code's match a calculation with all the electrons."}, "notes": ["Sites are numbered by element in the order of the structure's list, and are given only where an element's atoms differ by 0.05 e or more.", "A Bader charge is not an oxidation state: in a salt it's usually smaller, and in an alloy it also counts how the atoms share the space.", "Our own script averages the atoms' charges, and gives any maximum of the density on a bond between two like atoms of a non-metal or metalloid to those atoms.", "The remaining notes are on the crystal's structure and ground state.", "The gap in r²SCAN+rVV10 is typically 20 to 30% too narrow, by our tests."], "values": {"mean_charges_e": {"Sr": 1.71, "Ni": 0.77, "C": 0.85, "O": -1.24, "N": -1.46, "H": 0.62}, "charges_of_unlike_sites_e": {"O1": -1.28, "O2": -1.24, "O3": -1.23}, "mean_basin_volumes_Å3": {"Sr": 16.6, "Ni": 12.1, "C": 11.0, "O": 18.3, "N": 19.6, "H": 2.2}}, "structure": {"cell": {"a": 10.313, "b": 15.148, "c": 6.834, "beta": 97.14}, "sites": [["Sr", "4g", 0, 0.3716, 0], ["Ni", "2a", 0, 0, 0], ["Ni", "2c", 0, 0, 0.5], ["C", "4g", 0, 0.1208, 0], ["C", "4h", 0, 0.121, 0.5], ["C", "4i", 0.173, 0, 0.4742], ["C", "4i", 0.1732, 0, 0.9655], ["O", "4i", 0.4934, 0, 0.2514], ["O", "8j", 0.1534, 0.3193, 0.3156], ["O", "8j", 0.188, 0.3232, 0.8021], ["N", "4g", 0, 0.1975, 0], ["N", "4h", 0, 0.1978, 0.5], ["N", "4i", 0.2845, 0, 0.9508], ["N", "4i", 0.2849, 0, 0.4653], ["H", "4i", 0.4165, 0, 0.3229], ["H", "4i", 0.4297, 0, 0.6496], ["H", "8j", 0.1024, 0.2789, 0.3889], ["H", "8j", 0.1902, 0.3619, 0.4124], ["H", "8j", 0.2157, 0.2641, 0.7694], ["H", "8j", 0.2693, 0.3534, 0.8428]], "relaxed_in": "r²SCAN+rVV10", "starting_structure": "a measured one from the Crystallography Open Database"}, "ground_state": {"method": "r²SCAN+rVV10", "program": "our DFT code", "energy_above_hull_meV_per_atom": 178, "magnetic_order": "none"}, "notes_on_the_results": {"notes": ["The remaining notes are on the crystal's structure and ground state.", "Its volume ends 5% smaller than in the measured structure from which it began. The calculation leaves out thermal and zero-point expansion."]}, "run_times": {"this_property": ["Our DFT code, r²SCAN+rVV10 single point with Bader charges (50 atoms, 80 k-points): 37 s on 16 vCPUs (AMD EPYC)."]}}